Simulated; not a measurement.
{"formula": "Li2Mn5(PO4)4", "space_group": "P-1", "property": "Bader charges", "method": {"name": "r²SCAN+U (U = 1.7 eV on Mn), with Bader's analysis of the density", "program": "our DFT code", "known_error": "In our tests on over 100 crystals, our DFT code's and VASP's mean charges of an element differed by 0.01 e in the median, and by about 0.3 e at most, in perchlorates, where our DFT code's match a calculation with all the electrons."}, "notes": ["A Bader charge is not an oxidation state: in a salt it's usually smaller, and in an alloy it also counts how the atoms share the space.", "Our own script averages the atoms' charges, and gives any maximum of the density on a bond between two like atoms of a non-metal or metalloid to those atoms.", "The remaining notes are on the crystal's structure and ground state.", "In our tests on oxides of divalent Mn or Ni, the gap in r²SCAN with a U was mostly too narrow, by up to 1.8 eV.", "r²SCAN+U can choose the wrong magnetic order, or give one to a crystal that really has none."], "caution": "The crystal's structure or ground state is in some doubt; see the notes after the results.", "values": {"mean_charges_e": {"Li": 0.92, "Mn": 1.59, "P": 3.87, "O": -1.58}, "mean_basin_volumes_Å3": {"Li": 3.6, "Mn": 11.1, "P": 2.8, "O": 15.9}}, "structure": {"cell": {"a": 5.238, "b": 8.221, "c": 8.674, "alpha": 65.86, "beta": 87.15, "gamma": 74.95}, "sites": [["Li", "2i", 0.4374, 0.095, 0.7622], ["Mn", "1a", 0, 0, 0], ["Mn", "2i", 0.1054, 0.7636, 0.7891], ["Mn", "2i", 0.3646, 0.384, 0.345], ["P", "2i", 0.0992, 0.7831, 0.4112], ["P", "2i", 0.373, 0.3014, 0.9907], ["O", "2i", 0.1355, 0.9524, 0.2498], ["O", "2i", 0.1965, 0.1976, 0.5574], ["O", "2i", 0.2266, 0.3271, 0.1438], ["O", "2i", 0.2358, 0.6094, 0.3891], ["O", "2i", 0.2455, 0.7912, 0.5585], ["O", "2i", 0.2415, 0.1972, 0.9211], ["O", "2i", 0.3436, 0.8241, 0.9347], ["O", "2i", 0.3794, 0.4897, 0.8546]], "relaxed_in": "r²SCAN+U (U = 1.7 eV on Mn)", "starting_structure": "a calculated one from the Alexandria database"}, "ground_state": {"method": "r²SCAN+U", "program": "our DFT code", "energy_above_hull_meV_per_atom": 34, "magnetic_order": "ferrimagnetic", "kind_of_order_is_decided_in_this_method": false}, "notes_on_the_results": {"notes": ["The remaining notes are on the crystal's structure and ground state.", "The magnetic order is undecided, since the lowest states are too close to rank with confidence.", "The gap depends on the order: in r²SCAN+U and on the same k-points, another state, with opposed spins and no net moment, has a gap that is 0.07 eV wider."]}, "run_times": {"this_property": ["Our DFT code, r²SCAN+U single point with Bader charges (27 atoms, 140 k-points, spin-polarised): 2.2 min on 16 vCPUs (Intel Xeon)."]}}